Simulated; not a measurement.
{"formula": "C10H19NO6", "space_group": "P1", "property": "band gap", "method": {"name": "HSE06, without phonons or spin–orbit coupling, but for the values that name the coupling", "program": "dft", "known_error": "In our tests on crystals of molecules or rare-gas atoms, HSE06's gap was 2 to 4.6 eV narrower than our G₀W₀'s and 3.8 narrower than one measured band gap, though 0.3 above one edge of absorption."}, "notes": ["HSE06's band edges were sought on its k-mesh, at points where the ground state's bands lie at or near their edges, and where its own levels pointed to a narrower gap. So a place that symmetry doesn't fix is usually taken from those bands, and is only rough.", "Coordinates of k are in the reciprocal axes of the conventional cell."], "structure": {"cell": {"a": 5.168, "b": 5.448, "c": 10.159, "alpha": 103.12, "beta": 91, "gamma": 104.83}, "sites": [["C", "1a", 0, 0, 0], ["C", "1a", 0.0028, 0.074, 0.2921], ["C", "1a", 0.0894, 0.3086, 0.2299], ["C", "1a", 0.1123, 0.8995, 0.8662], ["C", "1a", 0.2033, 0.2353, 0.0929], ["C", "1a", 0.5637, 0.3379, 0.6639], ["C", "1a", 0.7361, 0.6184, 0.5234], ["C", "1a", 0.7932, 0.4794, 0.7705], ["C", "1a", 0.8157, 0.851, 0.1902], ["C", "1a", 0.9713, 0.7614, 0.626], ["H", "1a", 0.0347, 0.9651, 0.6188], ["H", "1a", 0.1399, 0.6736, 0.6009], ["H", "1a", 0.1354, 0.54, 0.0414], ["H", "1a", 0.2243, 0.0722, 0.8343], ["H", "1a", 0.2508, 0.7842, 0.8826], ["H", "1a", 0.2654, 0.6784, 0.3158], ["H", "1a", 0.3569, 0.1457, 0.392], ["H", "1a", 0.3865, 0.176, 0.1079], ["H", "1a", 0.3915, 0.4205, 0.6862], ["H", "1a", 0.5027, 0.1303, 0.663], ["H", "1a", 0.5735, 0.7152, 0.5395], ["H", "1a", 0.6298, 0.9019, 0.1706], ["H", "1a", 0.7024, 0.9679, 0.8814], ["H", "1a", 0.7237, 0.4723, 0.8707], ["H", "1a", 0.7593, 0.6724, 0.2261], ["H", "1a", 0.7961, 0.6141, 0.4211], ["H", "1a", 0.8954, 0.1285, 0.3819], ["H", "1a", 0.9083, 0.3711, 0.2123], ["H", "1a", 0.9555, 0.3799, 0.7559], ["O", "1a", 0.2318, -0.0036, 0.3306], ["O", "1a", 0.2758, 0.4484, 0.0315], ["O", "1a", 0.2789, 0.5066, 0.324], ["O", "1a", 0.6363, 0.3521, 0.5305], ["O", "1a", 0.7696, 0.0751, 0.9728], ["O", "1a", 0.9381, 0.7885, 0.0665], ["N", "1a", 0.8941, 0.7524, 0.7628]], "relaxed_in": "r²SCAN+rVV10", "starting_structure": "a measured one from the Crystallography Open Database"}, "values": {"band_gap_eV": 6.71, "gap_type": "indirect", "valence_top_at": "zone-boundary point k = (0.5, 0, 0)", "conduction_bottom_at": "near k = (−0.26, 0.02, 0.02)", "least_direct_gap_eV": 6.79, "least_direct_gap_at": "near k = (−0.33, 0.04, 0.02)", "band_gap_with_spin_orbit_eV": 6.71}, "ground_state": {"method": "r²SCAN+rVV10", "program": "dft", "energy_above_hull_meV_per_atom": 200, "band_gap_eV": 5.55, "magnetic_order": "none"}, "notes_on_the_results": {"notes": ["Spin–orbit coupling doesn't change the gap in r²SCAN on this structure, and so is taken not to change HSE06's."]}, "run_times": {"this_property": ["HSE06 single point with band energies (36 atoms, 24 k-points, bands at 6 k-points): 25 s on 16 vCPUs (AMD EPYC).", "r²SCAN single point, 2 runs (36 atoms): 5 s (40 k-points) and 11 s (144 k-points) on 16 vCPUs (AMD EPYC).", "r²SCAN single point with band energies, 3 runs (36 atoms, 40 k-points): from 8 s (bands at 15 k-points) to 19 s (bands at 135 k-points) on 16 vCPUs (AMD EPYC), summing to 42 s.", "r²SCAN+SOC single point with band energies (36 atoms, 40 k-points, with a search for the band edges over many further k-points): 52 s on 16 vCPUs (AMD EPYC).", "Together these used 36 vCPU-minutes.", "Of these, the runs added for a study of the band edges with spin–orbit coupling (methods run: r²SCAN, r²SCAN+SOC) used 29 vCPU-minutes.", "A calculation may also rest on runs that weren't added for it."]}}